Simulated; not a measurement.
{"material": "amorphous Si₀.₇Mg₀.₃O₁.₇ on 4H-SiC", "family": "amorphous insulators on GaN and silicon carbide", "design": {"channel": "4H-SiC", "host": "Si", "guest": "Mg", "share": 0.3, "nitrogen": 0}, "what": "band alignment of amorphous Si₀.₇Mg₀.₃O₁.₇ on 4H-SiC(0001)", "method": "The line-up is the mean of 10 stacks in r²SCAN, and the insulator's edges are the median of 6 vibrating cells in dielectric-dependent PBE0. All were quenched with the learned potential PET-MAD. The channel's edges are HSE06's, with spin–orbit coupling. The code is our DFT code, but for the channel's lattice and spin–orbit shift and the permittivity, which are VASP's. The interfaces are abrupt, with no interlayer. A stack has a gap if r²SCAN gives it over 0.3 eV at its one k-point. The others are averaged in, and the barriers are unsound if they are the majority. The optical permittivity is from r²SCAN in VASP.", "check_against_measurements": {"summary": "Barriers for holes were compared with 18 photoemission values from three groups, mostly of simple oxides on GaN. A change of insulator within one group's values was 0.63 eV off, against 1.03 eV for predicting no change, but among the metal oxides alone it was hardly better than predicting no change. Barriers for electrons failed the same check (1.6 eV off, no better than no change), and oxynitrides, the interface's own dipole and the other properties are unchecked.", "properties": {"barrier for holes": {"bar": "missed, with an error in a change of 0.63 eV, where 0.5 was allowed and predicting no change gives 1.03", "least_change_taken_as_resolved": "0.65 eV"}}, "failed": {"barrier for electrons": "an error in a change of 1.63 eV, against a bar of 0.50 and 1.60 for predicting no change"}}, "known_limit": "Against 12 measured cases on GaN and SiC, ten of this method's conduction edges were within about 0.8 eV, as often high as low. MgO's was about 3 eV too low, and that of an oxide of Al and Ti 1.5 eV too high. So a change in the barrier for electrons between insulators was no better than predicting none.", "caveats": ["By our own rule, a cell is partly crystallised if its cations' strongest Bragg peak is over half a perfect crystal's. Glassy ones have 0.15 to 0.4 of it, and some lie between.", "The hybrid's gaps of these glasses can miss those of real films by about 2 eV either way. Silica's is 9.9 eV against a measured 8.9 (Afanas'ev and Stesmans, 2000), and MgO's barriers on GaN are 2.3 eV for holes and 0.1 for electrons, against a measured 1.2 and 2.8 (Supardan and colleagues, 2019)."], "against_photoemission": "This very pair wasn't compared. In the check's SiO₂ on 4H-SiC, the insulator's conduction edge over the channel's valence edge is 0.13 eV above one group's measured value, and the barrier for holes is 0.88 eV above one group's measured value. This design may miss by another amount.", "percent_of_stacks_with_a_gap": 100.0, "channel_gap_ev": 3.137, "values": {"electron_barrier_ev": 2.316, "hole_barrier_ev": 2.991, "insulator_gap_ev": 8.444, "density_g_cm3": 2.365, "optical_permittivity": 2.247}, "standard_errors_of_sampling": {"electron_barrier_ev": 0.249, "hole_barrier_ev": 0.237, "insulator_gap_ev": 0.08, "density_g_cm3": 0.009, "optical_permittivity": 0.009}, "partly_crystallised_but_counted_with_the_rest": {"stacks": "0 of 10", "cells_of_the_glass": "0 of 6"}, "definitions": "The barrier for holes is the channel's valence edge less the insulator's, and that for electrons is the insulator's conduction edge less the channel's. By our own rule, the glass's valence edge passes over one filled level for every 20 anions, which in oxides usually puts it 0.2 to 0.7 eV under the highest, and with nitrogen can put it further. Its conduction edge passes over up to as many empty levels that are spread over fewer than ten atoms.", "run_times": ["r²SCAN and HSE06 on the channel's crystal in our DFT code (8 atoms): 8 s on 16 vCPUs (Intel Xeon).", "melt, quench and vibrations of the glass with PET-MAD, 6 runs (119 atoms): 2,478 to 2,575 s each on 4 vCPUs (AMD EPYC).", "r²SCAN relaxation of the glass in our DFT code, 6 runs (119 atoms): 84 to 289 s each on 16 vCPUs (AMD EPYC).", "levels of the glass in our DFT code, once with HSE06 and twice with dielectric-dependent PBE0, 6 runs (119 atoms): 257 to 471 s each on 16 vCPUs (AMD EPYC, Intel Xeon).", "melt and quench of the insulator on the channel with PET-MAD, 10 runs (288 atoms): 910 to 1,775 s each on 16 vCPUs (AMD EPYC, Intel Xeon).", "r²SCAN relaxation of the stack in our DFT code, 10 runs (384 atoms): 166 to 439 s each on 16 vCPUs (AMD EPYC, Intel Xeon)."]}